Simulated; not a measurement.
{"formula": "Mn4Pt15Zn", "space_group": "P4/mmm", "property": "electric field gradients and quadrupole couplings", "method": {"name": "r²SCAN", "program": "dft", "known_error": "These runs use the DFT code's usual PAW data, as the ground state did."}, "notes": ["The gradients are for atoms at rest. Vzz is the tensor's principal value of largest size. A coupling is the size of eQVzz/h, for the isotope's tabulated quadrupole moment Q (Stone, IAEA, INDC(NDS)-0833, 2021). A site's number counts its element's sites in the structure's order.", "Spin–orbit coupling is left out, which can move the gradients at and beside Pt. In our tests it moved some heavy elements' by next to nothing, and Bi's in Bi₂Se₃ by over half.", "The gradients are those of the magnetic state, whose order, uneven filling of the orbitals or slight distortion can give a site a gradient or an asymmetry that the structure's symmetry forbids. Where it makes a site's atoms differ, the largest is given. An NQR line leaves out the hyperfine field of that order, which would split it.", "The remaining notes are on the crystal's structure and ground state.", "r²SCAN can give a metal moments that are too large, or that the real one lacks, and can choose the wrong order."], "caution": "Some of these results are doubtful; see the notes after them.", "values": {"sites": {"Mn1": {"Vzz_1e21_V_per_m2": -0.23, "asymmetry": 0.0, "isotope": "55Mn", "quadrupole_coupling_size_MHz": 1.87, "highest_NQR_line_MHz": 0.56}, "Mn2": {"Vzz_1e21_V_per_m2": 0.04}, "Pt1": {"Vzz_1e21_V_per_m2": -5.55, "asymmetry": 0.0, "Vzz_axis": "along c"}, "Pt2": {"Vzz_1e21_V_per_m2": -2.2, "asymmetry": 0.11, "Vzz_axis": "at right angles to c"}, "Pt3": {"Vzz_1e21_V_per_m2": -5.01, "asymmetry": 0.0, "Vzz_axis": "along c"}, "Pt4": {"Vzz_1e21_V_per_m2": -2.19, "asymmetry": 0.0, "Vzz_axis": "along c"}, "Pt5": {"Vzz_1e21_V_per_m2": -5.88, "asymmetry": 0.02, "Vzz_axis": "at right angles to c"}, "Pt6": {"Vzz_1e21_V_per_m2": -2.8, "asymmetry": 0.06, "Vzz_axis": "at right angles to c"}, "Zn": {"Vzz_1e21_V_per_m2": 0.14, "asymmetry": 0.0, "isotope": "67Zn", "quadrupole_coupling_size_MHz": 0.416, "highest_NQR_line_MHz": 0.125}}}, "structure": {"cell": {"a": 3.908, "c": 19.509}, "sites": [["Mn", "2g", 0, 0, 0.1989], ["Mn", "2g", 0, 0, 0.3999], ["Pt", "1c", 0.5, 0.5, 0], ["Pt", "2e", 0, 0.5, 0.5], ["Pt", "2h", 0.5, 0.5, 0.1994], ["Pt", "2h", 0.5, 0.5, 0.3998], ["Pt", "4i", 0, 0.5, 0.0994], ["Pt", "4i", 0, 0.5, 0.2996], ["Zn", "1a", 0, 0, 0]], "relaxed_in": "r²SCAN", "starting_structure": "a guess, made by putting other elements into another crystal's structure, and relaxing or resizing it with learned potentials"}, "ground_state": {"method": "r²SCAN", "program": "dft", "energy_above_hull_meV_per_atom": 0, "magnetic_order": "ferromagnetic"}, "notes_on_the_results": {"notes": ["At Pt4, a coarser mesh of k-points changes the gradient by 9%.", "By Löwdin's projections in the DFT code, Pt1's d orbitals hold 9.05 electrons, and dxy + dx²−y² − (dxz + dyz)/2 − dz² is +0.12, with z along the axis of Vzz; Pt3's d orbitals hold 9.01 electrons, and dxy + dx²−y² − (dxz + dyz)/2 − dz² is +0.09, with z along the axis of Vzz; Pt5's d orbitals hold 9.03 electrons, and dxy + dx²−y² − (dxz + dyz)/2 − dz² is +0.10, with z along the axis of Vzz. These counts move charge from anions to cations, so they compare only between sites with like neighbours, and to about 0.03 electron. A positive imbalance makes Vzz more positive, but uneven p orbitals, which aren't counted, often outweigh it.", "The gradient at Pt1, Pt2, Pt3, Pt4, Pt5 and Pt6 is what is left of large parts that cancel.", "At Mn1, Mn2 and Zn, a coarser mesh of k-points may change the gradient by up to a quarter, or by 0.04 × 10²¹ V/m² where it is small.", "We haven't compared a gradient at Pt1, Pt2, Pt3, Pt4, Pt5 and Pt6 with measurement, so the known error doesn't cover it.", "At Mn2 the asymmetry comes out as 0.00, and 55Mn's coupling and highest NQR line as 0.29 and 0.087 MHz. Only Vzz is given as a value, and it shows only that the gradient is near zero, since in a metal so small a one may be mostly the k-mesh's noise."]}, "run_times": {"this_property": ["r²SCAN single point with electric field gradients (20 atoms, 676 k-points, spin-polarised): 1.7 min on 16 vCPUs (Intel Xeon).", "r²SCAN single point with electric field gradients on a coarser k-mesh as a check (20 atoms, 324 k-points, spin-polarised): 83 s on 16 vCPUs (Intel Xeon).", "r²SCAN single point (20 atoms, 784 k-points, spin-polarised): 4.0 min on 16 vCPUs (Intel Xeon).", "Together these used 1.9 vCPU-hours."]}}